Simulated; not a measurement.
{"formula": "Gd2CF2", "space_group": "P-3m1", "property": "lattice thermal conductivity", "of": {"temperature_K": 300}, "method": {"name": "the phonons' Boltzmann equation with three-phonon, four-phonon and isotope scattering but none by spins, and wave-like tunnelling between branches, on forces from r²SCAN", "program": "The DFT code, phono3py 4.13 and FourPhonon 1.3, with our own scripts for the force constants", "known_error": "In our test of r²SCAN near 300 K on 44 crystals that are bonded in three dimensions, it lay typically 13% above single crystals' measured values and 50% above polycrystals', and one in ten was off by a factor of 2. None of those was a metal or a magnet, or held hydrogen."}, "notes": ["The crystal is taken as perfectly ordered, and any mixing of its elements on one kind of site, as in a solid solution, would usually lower the conductivity, and greatly if their masses differ widely.", "The conductivity is a mean over directions, for the perfect lattice as it is at 0 K, whether or not that survives to this temperature.", "The force constants were fitted to the forces in 68 randomly displaced supercells, with Born charges found by perturbation theory with PBEsol, on the crystal as relaxed in that.", "The strongest bonds set the cubic forces' share, which says little of a loosely held atom.", "The carriers' medians are weighted by the heat that each mode carries, and that of the free path needn't be the product of the other two. These medians follow whichever modes still carry the heat, so more scattering can raise them.", "Branches are counted from the lowest at each wavevector.", "The phonons' mesh has 2,601 wavevectors, and a listed mode's share of the heat is that of all its equivalent wavevectors together. The modes nearest Γ also stand for the longer waves that the mesh misses, so their shares, and those of the lowest frequencies, depend on the mesh.", "Tunnelling between branches is in the conductivity, and is left out of the shares of the heat and of the medians.", "The heat capacity and the diffusivity too are the vibrations' alone.", "Wavevectors q are in the reciprocal axes of the conventional cell.", "The remaining notes are on the crystal's structure and ground state.", "The gap in r²SCAN is typically 20 to 30% too narrow, by our tests.", "r²SCAN can choose the wrong magnetic order, or give one to a crystal that really has none."], "values": {"conductivity_W_per_m_K": 5.9, "conductivity_by_axis_W_per_m_K": {"a": 6.7, "b": 6.7, "c": 4.3}, "isotopically_pure_conductivity_W_per_m_K": 6.0, "conductivity_in_100_nm_grains_W_per_m_K": 4.2, "conductivity_by_axis_within_one_100_nm_grain_W_per_m_K": {"a": 4.8, "b": 4.8, "c": 3.0}, "frequency_below_which_heat_is_carried_in_100_nm_grains_cm-1": {"50%": 89, "90%": 290}, "percent_of_heat_by_the_lowest_three_branches_in_100_nm_grains": 59, "lattice_thermal_diffusivity_mm2_per_s": 2.5, "isochoric_heat_capacity_MJ_per_m3_K": 2.35, "heat_carriers": {"median_free_path_nm": 22, "median_speed_km_per_s": 2.6, "median_lifetime_ps": 8.8, "percent_of_heat_capacity_that_carries_half_the_heat": 1.6}, "frequency_below_which_heat_is_carried_cm-1": {"50%": 65, "90%": 202}, "percent_of_heat_by_frequency_cm-1": {"0 to 50": 36, "50 to 100": 31, "100 to 150": 16, "150 to 200": 6, "200 to 250": 3, "250 to 300": 1, "300 to 350": 2, "350 to 400": 1, "over 400": 4}, "percent_of_heat_by_branch": {"1": 19, "2": 23, "3": 28, "4": 6, "5": 8, "6": 4, "7 to 15": 11}, "modes_that_carry_the_most_heat": [{"branch": 3, "at": "q = (1/17, 0, 0)", "equivalent_wavevectors": 6, "frequency_cm-1": 31, "speed_km_per_s": 5.1, "lifetime_ps": 68, "percent_of_heat": 6.9}, {"branch": 3, "at": "q = (1/17, 0, 1/9)", "equivalent_wavevectors": 6, "frequency_cm-1": 44, "speed_km_per_s": 5.0, "lifetime_ps": 36, "percent_of_heat": 3.1}, {"branch": 1, "at": "q = (1/17, 0, 0)", "equivalent_wavevectors": 6, "frequency_cm-1": 18, "speed_km_per_s": 2.8, "lifetime_ps": 92, "percent_of_heat": 2.9}, {"branch": 3, "at": "q = (1/17, 1/17, 1/9)", "equivalent_wavevectors": 12, "frequency_cm-1": 61, "speed_km_per_s": 4.7, "lifetime_ps": 16, "percent_of_heat": 2.0}, {"branch": 2, "at": "q = (1/17, 0, 0)", "equivalent_wavevectors": 6, "frequency_cm-1": 19, "speed_km_per_s": 3.0, "lifetime_ps": 55, "percent_of_heat": 1.9}, {"branch": 3, "at": "q = (0, 1/17, 1/9)", "equivalent_wavevectors": 6, "frequency_cm-1": 42, "speed_km_per_s": 4.8, "lifetime_ps": 23, "percent_of_heat": 1.8}, {"branch": 2, "at": "q = (0, 1/17, 1/9)", "equivalent_wavevectors": 6, "frequency_cm-1": 26, "speed_km_per_s": 2.9, "lifetime_ps": 58, "percent_of_heat": 1.6}, {"branch": 3, "at": "q = (1/17, 1/17, 0)", "equivalent_wavevectors": 6, "frequency_cm-1": 53, "speed_km_per_s": 4.9, "lifetime_ps": 19, "percent_of_heat": 1.3}], "heat_capacity_weighted_anharmonic_linewidth_percent_of_frequency": 2.7, "cubic_forces_at_classical_thermal_displacements_percent_of_harmonic": 16, "four_phonon_percent_of_heat_carrying_phonons_scattering": 6, "tunnelling_percent_of_conductivity": 4}, "structure": {"cell": {"a": 3.723, "c": 6.435}, "sites": [["Gd", "2d", "1/3", "2/3", 0.2146], ["C", "1a", 0, 0, 0], ["F", "2d", "1/3", "2/3", 0.6128]], "relaxed_in": "r²SCAN", "starting_structure": "a calculated one from the Materials Project"}, "ground_state": {"method": "r²SCAN", "program": "dft", "energy_above_hull_meV_per_atom": 0, "magnetic_order": "antiferromagnetic"}, "notes_on_the_results": {"notes": ["The forces are those of the antiferromagnetic state that was calculated, at 0 K. Its spins then have less symmetry than the crystal, so the fit averages the force constants over their domains, and misses the harmonic forces by 1.4%. Heat that the spins carry is left out, and so is their scattering of phonons. That scattering would lower the lattice's part, above all where the spins are disordered. In our test at 300 K, MnF₂, MnO and MnTe, and NiO and Fe₂O₃ with a U, came out at 0.7 to 1.4 times their measured conductivities, but Cr₂O₃ at 3.4 times.", "The conductivity would be 7% higher without four-phonon scattering, and unchanged in the relaxation-time approximation.", "Our own correction for the longest sound waves, which phono3py's mesh samples poorly, gives 10% of the conductivity.", "The grains' walls are taken to scatter every phonon. The conductivity in grains includes 0.22 W/(m K) of tunnelling, which was calculated again with the walls' scattering added to the modes' widths. The values by axis within one grain include tunnelling.", "Tunnelling isn't calculated again for the mean values without four-phonon scattering and with one isotope of each element, but is held at 0.22 W/(m K).", "By the fitted force constants, the lowest optical mode at Γ is 99 cm⁻¹, moving the atoms mostly perpendicular to c, with 99% of its kinetic energy on Gd; and the lowest mode of the waves that double the cell, at A, is 57 cm⁻¹, moving the atoms mostly perpendicular to c, with 96% of its kinetic energy on Gd. A mode can be low because its atoms are heavy, so these shares needn't show which atom is held most loosely.", "A separate calculation of its harmonic spectrum, by frozen waves, found no imaginary mode at its own wavevectors."]}, "run_times": {"this_property": ["Drawing of randomly displaced supercells: 2 s on 4 vCPUs (Intel Xeon).", "r²SCAN single point, 69 runs (spin-polarised): from 14 s (30 atoms, 15 k-points) to 1.9 min (50 atoms, 10 k-points) on 16 vCPUs, summing to 39 min.", "r²SCAN single point, 3 runs (18 k-points, spin-polarised): from 77 s (30 atoms) to 2.7 min (40 atoms) on 4 vCPUs (Intel Xeon), summing to 5.4 min.", "PBEsol single point, 2 runs (10 atoms, spin-polarised): 5 s (54 k-points) and 14 s (224 k-points) on 4 vCPUs (Intel Xeon 6975P-C).", "PBEsol relaxation (10 atoms, 54 k-points, spin-polarised, 7 steps): 6 s on 16 vCPUs (AMD EPYC).", "PBEsol single point with band energies, 2 runs (10 atoms, 224 k-points, spin-polarised): 6 s (bands at 46 k-points) and 8 s (bands at 141 k-points) on 16 vCPUs (AMD EPYC).", "PBEsol single point with band energies (10 atoms, 224 k-points, bands at 9 k-points, spin-polarised): 19 s on 4 vCPUs (Intel Xeon Platinum 8488C).", "PBEsol DFPT permittivity and Born charges with their ground state (10 atoms, 168 k-points, 672-point k-mesh for the field's response in a reduced basis, 1,440-point k-mesh for the sum of the electric susceptibility, spin-polarised): 4.1 min on 16 vCPUs (AMD EPYC).", "phono3py and FourPhonon, phonon Boltzmann transport with three-phonon scattering and randomly sampled four-phonon processes, after a fit of force constants to given forces (5 atoms, 2,601 three-phonon q-points): 2.7 min on 16 vCPUs (Intel Xeon).", "Together these used 13 vCPU-hours."]}}